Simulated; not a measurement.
{"formula": "La3MnCo8", "space_group": "R3m", "property": "magnetic ground state among collinear orders", "method": {"name": "r²SCAN", "program": "dft", "known_error": "On metals of V to Ni other than oxides and halides in our tests, it told rightly whether a magnet has a net moment or is an antiferromagnet in 82 of 96, made strong magnets' net moments 14% too large on average, and gave moments to 13 of 22 that have no magnetic order. Its competing phases and elements may have used any of our builds. Put on one zero, their energies agreed within 0.13 meV per atom in nine of ten, but about one magnetic run in fifty ended in another state."}, "notes": ["The moments are spins alone, and a site's is that within a sphere whose radius is about 0.4 of its atom's shortest bond.", "A label such as La1 counts that element's sites, in the structure's order.", "r²SCAN puts the magnetic metals Cr, Fe and Co too low in energy beside many of their compounds, so one that has been made can seem unstable, most of all where that element is among its competing phases.", "Plain r²SCAN's moments in the antiferromagnetic metals that we tested were about right where the measured ones are large, but 1 to 2 μB too high where those are about 2 μB or less. Plain r²SCAN also gives moments, small or large, to many metals that have no magnetic order."], "caution": "Some of these results are doubtful; see the notes after them.", "structure": {"cell": {"a": 4.957, "c": 26.856}, "sites": [["La", "3a", 0, 0, 0], ["La", "3a", 0, 0, 0.1245], ["La", "3a", 0, 0, 0.5076], ["Mn", "3a", 0, 0, 0.6218], ["Co", "3a", 0, 0, 0.3105], ["Co", "3a", 0, 0, 0.8146], ["Co", "9b", 0.1647, 0.8353, 0.9022], ["Co", "9b", 0.1661, 0.8339, 0.3944]], "relaxed_in": "r²SCAN", "starting_structure": "a guess, made by putting other elements into a known structure and scaling its cell"}, "values": {"magnetic_order": "antiferromagnetic", "kind_of_order_is_decided_in_this_method": true, "net_moment_μB_per_formula_unit": 0.0, "site_moments_μB": {"La1": [0.24, -0.24], "La2": [0.06, -0.06], "La3": [0.18, -0.18], "Mn": [4.04, -4.04], "Co1": [1.71, -1.71], "Co2": [1.26, -1.26], "Co3": [1.77, -1.77], "Co4": [1.61, -1.61]}, "list_of_orders": [{"order": "the ground state's order (spins opposed in none of the Co1–Co3 pairs at 2.54 Å, none of the Co1–Co4 pairs at 2.58 Å, none of the Co3–Mn pairs at 2.85 Å and all of the Co3–Co4 pairs at 4.91 Å)", "energy_meV_per_magnetic_atom": -7.9}, {"order": "parallel spins", "energy_meV_per_magnetic_atom": 0}, {"order": "spins opposed in none of the Co1–Co3 pairs at 2.54 Å, all of the Co1–Co4 pairs at 2.58 Å, none of the Co3–Mn pairs at 2.85 Å and all of the Co3–Co4 pairs at 4.91 Å", "energy_meV_per_magnetic_atom": 13.6}]}, "ground_state": {"method": "r²SCAN", "program": "dft", "energy_above_hull_meV_per_atom": 147}, "notes_on_the_results": {"notes": ["By their coarse meshes of k-points, the list's energies can be several meV off.", "Spins are parallel out to 2.67 Å, and opposed in all of the Co2–Co4 pairs at 2.74 Å and in none of the Co2–Co3 pairs at 2.75 Å.", "This is the lowest state found from 46 collinear starts. The list's distances and energies, per Mn or Co atom, are from rougher runs with fewer k-points, on one structure close to the final one. With the two compared states relaxed and with the full k-points, this state lies 6.0 meV per Mn or Co atom below parallel spins. The list leaves out further states, from +19.1 up."]}}